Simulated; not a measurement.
{"formula": "Sr2AgAu6Zn", "space_group": "C2/m", "property": "Bader charges", "method": {"name": "r²SCAN, with Bader's analysis of the density", "program": "our DFT code", "known_error": "In our tests on over 100 crystals, our DFT code's and VASP's mean charges of an element differed by 0.01 e in the median, and by about 0.3 e at most, in perchlorates, where our DFT code's match a calculation with all the electrons."}, "notes": ["Sites are numbered by element in the order of the structure's list, and are given only where an element's atoms differ by 0.05 e or more.", "A Bader charge is not an oxidation state: in a salt it's usually smaller, and in an alloy it also counts how the atoms share the space.", "Our own script averages the atoms' charges, and gives any maximum of the density on a bond between two like atoms of a non-metal or metalloid to those atoms.", "Electrons between the atoms, as in an electride, count as an atom's unless the density has a maximum there.", "The values leave out spin–orbit coupling."], "structure": {"cell": {"a": 12.783, "b": 5.495, "c": 9.096, "beta": 132.5}, "sites": [["Sr", "4i", 0.2608, 0, 0.8072], ["Ag", "2a", 0, 0, 0], ["Au", "4i", 0.2512, 0, 0.3959], ["Au", "8j", -0.0027, 0.249, 0.7359], ["Zn", "2d", 0, 0.5, 0.5]], "relaxed_in": "r²SCAN", "starting_structure": "a calculated one from the Alexandria database"}, "values": {"mean_charges_e": {"Sr": 1.51, "Ag": -0.02, "Au": -0.58, "Zn": 0.49}, "charges_of_unlike_sites_e": {"Au1": -0.53, "Au2": -0.6}, "mean_basin_volumes_Å3": {"Sr": 20.3, "Ag": 21.2, "Au": 26.6, "Zn": 14.2}}, "ground_state": {"method": "r²SCAN", "program": "our DFT code", "energy_above_hull_meV_per_atom": 89, "magnetic_order": "none"}, "run_times": {"this_property": ["Our DFT code, r²SCAN single point with Bader charges (10 atoms, 384 k-points): 34 s on 16 vCPUs (Intel Xeon)."]}}